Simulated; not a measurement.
{"formula": "Tl2O", "space_group": "R-3m", "property": "large polarons", "method": {"name": "r²SCAN+rVV10, by Fröhlich's model and Feynman's solution of it, from the band masses, the Born charges and the vibrations at Γ, with the response to a field in r²SCAN", "program": "dft", "known_error": "In our tests on six simple semiconductors and halides, the electrons' coupling lay within 20% of the value that follows from measurements in five (listed by Devreese, arXiv:cond-mat/0004497) and was half of it in CuCl (whose measured phonon we took from memory), and holes, edges of d or f bands and compounds of Pb, Bi or Po weren't tested."}, "notes": ["Spin–orbit coupling is left out. Where an edge is made of the levels of Tl, other than s levels, it can change that carrier's mass severalfold, and the other values change with the mass.", "Masses are in electron masses, at the polar phonons' energy from each band edge, and α is the Fröhlich coupling. The model leaves out short-range forces, which can trap a carrier whatever its α.", "Here k is in the reciprocal vectors of the cell that is given.", "The remaining notes are on the crystal's structure and ground state.", "With spin–orbit coupling a gap in r²SCAN+rVV10 is usually too narrow, so it needn't be nearer the real one than the gap without."], "caution": "Some of these results are doubtful; see the notes after them.", "values": {"electron_frohlich_coupling": 0.459, "electron_polaron_binding_meV": 15, "electron_polaron_mass_m_e": 0.19, "hole_frohlich_coupling": null, "hole_polaron_binding_meV": null, "hole_polaron_mass_m_e": null, "mean_longitudinal_polar_phonon_meV": 32}, "structure": {"cell": {"a": 3.502, "c": 38.315}, "sites": [["Tl", "6c", 0, 0, 0.1225], ["Tl", "6c", 0, 0, 0.2897], ["O", "6c", 0, 0, 0.4165]], "relaxed_in": "r²SCAN+rVV10", "starting_structure": "a measured one from the Crystallography Open Database"}, "ground_state": {"method": "r²SCAN+rVV10", "program": "dft", "energy_above_hull_meV_per_atom": 0, "magnetic_order": "none"}, "notes_on_the_results": {"notes": ["ε∞ is 12.42 and ε₀ is 27.4, and 1/ε∞ − 1/ε₀, as a mean over directions, is 0.0431. The longitudinal polar modes that screen most lie between 24 and 46 meV.", "Electrons, at the zone-boundary point k = (0.5, 0, 0.5): the conductivity mass is 0.17, and α uses ⟨√m⟩² = 0.27. Summed over the polar modes, α is 0.46, and with a mean phonon of 33 meV the length √(ħ/2mω) is 20.7 Å. The polaron is bound by 15.1 meV, and its mass is 0.19. With the band's anisotropy, the coupling adds to the polaron's mass, to first order, as α = 0.69 would in a round band. By direction and band, the masses run from about 0.069 to 2.3 or more, so one mass stands for them only roughly. Another valley at Γ, 0.10 eV further from the gap, is left out.", "Holes, at a point near k = (0, 0.44, 1): the conductivity mass is 0.29, and α uses ⟨√m⟩² = 0.43. Summed over the polar modes, α is 0.59, and with a mean phonon of 32 meV the length √(ħ/2mω) is 16.7 Å. The polaron is bound by 19.0 meV, and its mass is 0.34. With the band's anisotropy, the coupling adds to the polaron's mass, to first order, as α = 0.92 would in a round band. By direction and band, the masses run from about 0.11 to 6.0 or more, so one mass stands for them only roughly. The conductivity mass and the polaron's mass are unsure, since they depend on how the band is interpolated and averaged between the calculated directions. None of these numbers for the holes counts as a value, since in r²SCAN+rVV10 another valley at a point near k = (0.07, 0.07, 0), or a flat stretch of the band, lies within 0.05 eV of their edge, and the model leaves that out.", "Each band within 0.12 eV of an edge is calculated out to 0.4 Å⁻¹ from it, and interpolated smoothly between the calculated directions. The conductivity mass is from the carriers' mean squared speed in those bands, by Boltzmann's weights. Their kT is set to two fifths of the phonons' energy, so that a parabolic band's current would be carried at that energy.", "For the coupling and the range of masses, a band is taken as a parabola in each direction, which understates α and the polaron's mass where it flattens further out. Where it doesn't reach the phonons' energy, the parabola is fitted where it comes nearest to that, and is rough. In the coupling, a split-off band counts by its Boltzmann factor at 300 K, or is left out if it's over 0.04 eV away and flat in some direction. A polaron's mass is the conductivity mass times the factor that Feynman's whole solution gives for the ellipsoid that best fits its band.", "The lowest vibration at Γ, at 17 cm⁻¹, is too near zero to tell whether the crystal would distort.", "With so narrow a calculated gap, ε∞ and a light band's mass can be far off, and the polarons' values with them.", "The remaining notes are on the crystal's structure and ground state.", "At its size, the gap in r²SCAN+rVV10 is typically 20 to 40% too narrow, by our tests, and can be under half the real one."]}, "run_times": {"this_property": ["r²SCAN+rVV10 finite-difference Γ-point phonons with their ground state (6 atoms, 196 k-points): 17 s on 16 vCPUs (AMD EPYC).", "r²SCAN DFPT permittivity and Born charges with their ground state (6 atoms, 196 k-points, 1,323-point k-mesh for the density and further k-points of its own for the field's response): 42 s on 16 vCPUs (AMD EPYC).", "r²SCAN+rVV10 single point with band energies, 6 runs (6 atoms, 196 k-points): from 6 s (bands at 3 k-points) to 9 s (bands at 98 k-points) on 4 vCPUs (AMD EPYC), summing to 41 s.", "r²SCAN+rVV10 single point with band energies (6 atoms, 196 k-points, bands at 197 k-points): 6 s on 16 vCPUs (AMD EPYC).", "r²SCAN+rVV10 single point with band energies, 4 runs (6 atoms, 196 k-points): from 5 s (bands at 15 k-points) to 41 s (bands at 169 k-points) on 4 vCPUs (Intel Xeon), summing to 60 s.", "Together these used 24 vCPU-minutes."]}}